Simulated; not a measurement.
{"formula": "CaZnPI", "space_group": "R-3m", "property": "effective masses", "method": {"name": "r²SCAN+rVV10 without spin–orbit coupling or phonons, as the bare bands' conductivity masses, averaged over each edge's carriers at 300 K", "program": "The DFT code and BoltzTraP2 26.3.1", "known_error": "In our tests against HSE06 with spin–orbit coupling, r²SCAN's mean masses were 8% off for the electrons of 12 semiconductors and 13% off for the holes of nine, which were mostly too light."}, "notes": ["A carrier's mass is the harmonic mean over directions.", "The distance to the next band is the least at one k-point, among the states within 0.1 eV of the edge.", "Spin–orbit coupling on its heavy atoms can change the masses markedly.", "Spin–orbit coupling splits a degenerate valence top, and can make the holes' density-of-states mass lighter.", "Values are capped at 50 mₑ. A heavier mass is only rough, and the interpolation's noise can make it far too light.", "Coordinates of k are in the reciprocal axes of the conventional cell.", "The remaining notes are on the crystal's structure and ground state.", "The gap in r²SCAN+rVV10 is typically 20 to 30% too narrow, by our tests."], "values": {"electron_mass_mₑ": 0.21, "electron_masses_by_direction_mₑ": {"in the ab plane": 0.14, "along c": "over 50"}, "electron_density_of_states_mass_mₑ": 0.54, "effective_density_of_conduction_states_at_300_K_per_cm3": 9.9e+18, "conduction_bottom_at": "zone-boundary point k = (0, 0, 1.5)", "distance_to_the_next_conduction_band_eV": 1.18, "hole_mass_mₑ": 0.76, "hole_masses_by_direction_mₑ": {"in the ab plane": 0.51, "along c": 19}, "hole_density_of_states_mass_mₑ": 1.7, "effective_density_of_valence_states_at_300_K_per_cm3": 5.4e+19, "valence_top_at": "Γ", "distance_to_the_next_valence_band_eV": 0.0}, "structure": {"cell": {"a": 4.109, "c": 42.222}, "sites": [["Ca", "6c", 0, 0, 0.0792], ["Zn", "6c", 0, 0, 0.3121], ["P", "6c", 0, 0, 0.371], ["I", "6c", 0, 0, 0.2083]], "relaxed_in": "r²SCAN+rVV10", "starting_structure": "a calculated one from the Alexandria database"}, "ground_state": {"method": "r²SCAN+rVV10", "program": "dft", "energy_above_hull_meV_per_atom": 38, "magnetic_order": "none"}, "notes_on_the_results": {"notes": ["The conduction band comes within 0.02 eV of its bottom at Γ too.", "Electrons, whose edge lies at the zone-boundary point k = (0, 0, 1.5): 0.14 mₑ in the ab plane and 330 along c, with a harmonic mean of 0.21. Their band comes within 0.02 eV of that edge at Γ, where the gap counts as direct. Their density-of-states mass, with all bands and valleys, is 0.54 mₑ. At the edge's own wavevector, the next band lies 1.29 eV higher. Among the states within 0.1 eV of the edge, that vertical distance falls to about 1.18 eV.", "Two bands meet at the valence top, to within 5 meV."]}, "run_times": {"this_property": ["r²SCAN+rVV10 single point with band energies (8 atoms, 64 k-points, bands at 30 k-points): 13 s on 4 vCPUs (Intel Xeon).", "r²SCAN+rVV10 single point with band energies, 5 runs (8 atoms, 64 k-points): from 7 s (bands at 251 k-points) to 12 s (bands at 320 k-points) on 16 vCPUs (Intel Xeon), summing to 46 s.", "BoltzTraP2, band interpolation and Boltzmann transport (8 atoms, 4 bands, 633 irreducible k-points): 15 s on 4 vCPUs (AMD EPYC).", "Together these used 14 vCPU-minutes."]}}